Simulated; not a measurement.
{"formula": "Ba2WO3F4", "space_group": "Cc", "property": "infrared spectrum", "method": {"name": "r²SCAN, from the harmonic vibrations at Γ and the Born charges", "program": "dft", "known_error": "In our tests of r²SCAN on 200 measured infrared and Raman lines of 41 crystals, half of the frequencies were within 1.6% and nine in ten within 7%, soft ones worst, but no intensity was compared with a measurement."}, "notes": ["By symmetry, the optical modes are 28A′ + 29A″, seen in both Raman and infrared spectra.", "Only a few kinds of bond are examined in naming a mode's motion, so it may also stretch others.", "The lines are at their harmonic, transverse frequencies. Stability away from Γ wasn't calculated. Intensities are areas, averaged over directions and for a mole of the formula as it's written. A relative one has the largest as 100. Brackets give the direction of the field that is absorbed. Only the main shares of the kinetic energy are given.", "The values leave out spin–orbit coupling.", "The remaining notes are on the crystal's structure and ground state.", "In a wide-gap oxide of Ti, V, Nb, Ta, Mo or W, the gap in r²SCAN is typically 0 to 15% below the measured edge of absorption, by our tests.", "With spin–orbit coupling a gap in r²SCAN is usually too narrow, so it needn't be nearer the real one than the gap without."], "values": {"infrared_active_lines": 57, "strongest_line_cm-1": 648, "its_intensity_km_per_mol": 1683, "total_intensity_km_per_mol": 5625, "highest_polar_longitudinal_frequency_cm-1": 975, "lines": [{"frequency_cm-1": 58, "symmetry": "A′ (⊥ b)", "relative_intensity": 2, "raman_active": true, "kinetic_energy": "Ba 49%, W 32%"}, {"frequency_cm-1": 67, "symmetry": "A″ (∥ b)", "relative_intensity": 0, "raman_active": true, "kinetic_energy": "Ba 66%, F 18%"}, {"frequency_cm-1": 75, "symmetry": "A′ (⊥ b)", "relative_intensity": 0, "raman_active": true, "kinetic_energy": "Ba 86%"}, {"frequency_cm-1": 78, "symmetry": "A″ (∥ b)", "relative_intensity": 0, "raman_active": true, "kinetic_energy": "Ba 83%"}, {"frequency_cm-1": 78, "symmetry": "A′ (⊥ b)", "relative_intensity": 1, "raman_active": true, "kinetic_energy": "Ba 62%, W 25%"}, {"frequency_cm-1": 88, "symmetry": "A″ (∥ b)", "relative_intensity": 0, "raman_active": true, "kinetic_energy": "Ba 81%"}, {"frequency_cm-1": 89, "symmetry": "A″ (∥ b)", "relative_intensity": 2, "raman_active": true, "kinetic_energy": "Ba 36%, F 25%, O 23%"}, {"frequency_cm-1": 92, "symmetry": "A′ (⊥ b)", "relative_intensity": 0, "raman_active": true, "kinetic_energy": "Ba 78%, W 18%"}, {"frequency_cm-1": 94, "symmetry": "A′ (⊥ b)", "relative_intensity": 3, "raman_active": true, "kinetic_energy": "Ba 56%, F 25%, W 16%"}, {"frequency_cm-1": 101, "symmetry": "A″ (∥ b)", "relative_intensity": 4, "raman_active": true, "kinetic_energy": "Ba 73%"}, {"frequency_cm-1": 108, "symmetry": "A″ (∥ b)", "relative_intensity": 0, "raman_active": true, "kinetic_energy": "F 50%, Ba 31%"}, {"frequency_cm-1": 119, "symmetry": "A″ (∥ b)", "relative_intensity": 0, "raman_active": true, "kinetic_energy": "Ba 47%, O 30%, F 17%"}, {"frequency_cm-1": 125, "symmetry": "A″ (∥ b)", "relative_intensity": 0, "raman_active": true, "kinetic_energy": "W 35%, Ba 34%, O 21%"}, {"frequency_cm-1": 125, "symmetry": "A′ (⊥ b)", "relative_intensity": 0, "raman_active": true, "kinetic_energy": "W 44%, Ba 21%, F 18%"}, {"frequency_cm-1": 129, "symmetry": "A′ (⊥ b)", "relative_intensity": 1, "raman_active": true, "kinetic_energy": "Ba 69%, F 24%"}, {"frequency_cm-1": 134, "symmetry": "A′ (⊥ b)", "relative_intensity": 0, "raman_active": true, "kinetic_energy": "Ba 45%, F 35%"}, {"frequency_cm-1": 139, "symmetry": "A″ (∥ b)", "relative_intensity": 1, "raman_active": true, "kinetic_energy": "Ba 75%"}, {"frequency_cm-1": 149, "symmetry": "A″ (∥ b)", "relative_intensity": 0, "raman_active": true, "kinetic_energy": "F 95%"}, {"frequency_cm-1": 152, "symmetry": "A′ (⊥ b)", "relative_intensity": 10, "raman_active": true, "kinetic_energy": "F 83%"}, {"frequency_cm-1": 164, "symmetry": "A″ (∥ b)", "relative_intensity": 0, "raman_active": true, "kinetic_energy": "F 72%"}, {"frequency_cm-1": 165, "symmetry": "A′ (⊥ b)", "relative_intensity": 26, "raman_active": true, "kinetic_energy": "F 84%"}, {"frequency_cm-1": 172, "symmetry": "A′ (⊥ b)", "relative_intensity": 15, "raman_active": true, "kinetic_energy": "F 89%"}, {"frequency_cm-1": 182, "symmetry": "A″ (∥ b)", "relative_intensity": 0, "raman_active": true, "kinetic_energy": "F 76%"}, {"frequency_cm-1": 187, "symmetry": "A′ (⊥ b)", "relative_intensity": 24, "raman_active": true, "kinetic_energy": "F 67%, O 23%"}, {"frequency_cm-1": 192, "symmetry": "A″ (∥ b)", "relative_intensity": 7, "raman_active": true, "kinetic_energy": "F 60%, W 27%"}, {"frequency_cm-1": 195, "symmetry": "A′ (⊥ b)", "relative_intensity": 4, "raman_active": true, "kinetic_energy": "F 67%, O 30%"}, {"frequency_cm-1": 207, "symmetry": "A″ (∥ b)", "relative_intensity": 10, "raman_active": true, "kinetic_energy": "F 78%"}, {"frequency_cm-1": 207, "symmetry": "A′ (⊥ b)", "relative_intensity": 13, "raman_active": true, "kinetic_energy": "F 79%, O 17%"}, {"frequency_cm-1": 213, "symmetry": "A″ (∥ b)", "relative_intensity": 1, "raman_active": true, "kinetic_energy": "F 87%"}, {"frequency_cm-1": 215, "symmetry": "A′ (⊥ b)", "relative_intensity": 6, "raman_active": true, "kinetic_energy": "F 60%, O 32%"}, {"frequency_cm-1": 229, "symmetry": "A′ (⊥ b)", "relative_intensity": 0, "raman_active": true, "kinetic_energy": "F 55%, O 44%"}, {"frequency_cm-1": 229, "symmetry": "A″ (∥ b)", "relative_intensity": 0, "raman_active": true, "kinetic_energy": "F 83%"}, {"frequency_cm-1": 239, "symmetry": "A′ (⊥ b)", "relative_intensity": 1, "raman_active": true, "kinetic_energy": "F 79%"}, {"frequency_cm-1": 248, "symmetry": "A″ (∥ b)", "relative_intensity": 0, "raman_active": true, "kinetic_energy": "F 58%, O 31%"}, {"frequency_cm-1": 253, "symmetry": "A′ (⊥ b)", "relative_intensity": 2, "raman_active": true, "kinetic_energy": "O 62%, F 33%"}, {"frequency_cm-1": 260, "symmetry": "A″ (∥ b)", "relative_intensity": 0, "raman_active": true, "kinetic_energy": "F 68%, O 25%"}, {"frequency_cm-1": 265, "symmetry": "A″ (∥ b)", "relative_intensity": 0, "raman_active": true, "kinetic_energy": "F 46%, O 42%"}, {"frequency_cm-1": 266, "symmetry": "A′ (⊥ b)", "relative_intensity": 0, "raman_active": true, "kinetic_energy": "O 53%, F 43%"}, {"frequency_cm-1": 305, "symmetry": "A′ (⊥ b)", "relative_intensity": 4, "raman_active": true, "kinetic_energy": "F 79%, O 16%"}, {"frequency_cm-1": 327, "symmetry": "A″ (∥ b)", "relative_intensity": 0, "raman_active": true, "kinetic_energy": "F 91%"}, {"frequency_cm-1": 331, "symmetry": "A″ (∥ b)", "relative_intensity": 0, "raman_active": true, "kinetic_energy": "O 72%, W 15%"}, {"frequency_cm-1": 332, "symmetry": "A′ (⊥ b)", "relative_intensity": 6, "raman_active": true, "kinetic_energy": "F 53%, O 36%"}, {"frequency_cm-1": 381, "symmetry": "A″ (∥ b)", "relative_intensity": 3, "raman_active": true, "kinetic_energy": "F 80%, O 16%"}, {"frequency_cm-1": 393, "symmetry": "A′ (⊥ b)", "relative_intensity": 1, "raman_active": true, "kinetic_energy": "O 90%"}, {"frequency_cm-1": 395, "symmetry": "A″ (∥ b)", "relative_intensity": 4, "raman_active": true, "kinetic_energy": "O 52%, F 36%"}, {"frequency_cm-1": 403, "symmetry": "A′ (⊥ b)", "relative_intensity": 2, "raman_active": true, "kinetic_energy": "F 63%, O 36%"}, {"frequency_cm-1": 409, "symmetry": "A″ (∥ b)", "relative_intensity": 1, "raman_active": true, "kinetic_energy": "O 82%"}, {"frequency_cm-1": 428, "symmetry": "A″ (∥ b)", "relative_intensity": 8, "raman_active": true, "kinetic_energy": "F 65%, O 28%"}, {"frequency_cm-1": 440, "symmetry": "A′ (⊥ b)", "relative_intensity": 2, "raman_active": true, "kinetic_energy": "F 79%"}, {"frequency_cm-1": 464, "symmetry": "A′ (⊥ b)", "relative_intensity": 1, "raman_active": true, "kinetic_energy": "O 78%, F 18%"}, {"frequency_cm-1": 464, "symmetry": "A″ (∥ b)", "relative_intensity": 0, "raman_active": true, "kinetic_energy": "O 70%, W 15%"}, {"frequency_cm-1": 648, "symmetry": "A′ (⊥ b)", "relative_intensity": 100, "raman_active": true, "kinetic_energy": "O 95%", "motion": "stretches W–O"}, {"frequency_cm-1": 816, "symmetry": "A″ (∥ b)", "relative_intensity": 24, "raman_active": true, "kinetic_energy": "O 93%", "motion": "stretches W–O"}, {"frequency_cm-1": 843, "symmetry": "A′ (⊥ b)", "relative_intensity": 31, "raman_active": true, "kinetic_energy": "O 90%", "motion": "stretches W–O"}, {"frequency_cm-1": 876, "symmetry": "A″ (∥ b)", "relative_intensity": 0, "raman_active": true, "kinetic_energy": "O 91%", "motion": "stretches W–O"}, {"frequency_cm-1": 937, "symmetry": "A′ (⊥ b)", "relative_intensity": 5, "raman_active": true, "kinetic_energy": "O 94%", "motion": "stretches W–O"}, {"frequency_cm-1": 973, "symmetry": "A″ (∥ b)", "relative_intensity": 2, "raman_active": true, "kinetic_energy": "O 97%", "motion": "stretches W–O"}]}, "structure": {"cell": {"a": 11.481, "b": 9.438, "c": 7.186, "beta": 126.06}, "sites": [["Ba", "4a", 0, 0.1181, 0], ["Ba", "4a", 0.2076, 0.3246, 0.6716], ["W", "4a", 0.3827, 0.031, 0.5483], ["O", "4a", 0.0583, 0.4077, 0.1783], ["O", "4a", 0.2833, 0.1835, 0.3929], ["O", "4a", 0.3674, 0.0607, 0.7919], ["F", "4a", 0.0022, 0.1507, 0.3785], ["F", "4a", 0.1886, 0.0834, 0.893], ["F", "4a", 0.32, 0.4628, 0.0567], ["F", "4a", 0.4619, 0.1664, 0.1905]], "relaxed_in": "r²SCAN", "starting_structure": "a calculated one from the Materials Project"}, "ground_state": {"method": "r²SCAN", "program": "dft", "energy_above_hull_meV_per_atom": 0, "magnetic_order": "none"}, "notes_on_the_results": {"notes": ["The Born charges, as means over directions and each element's atoms, are 2.74 for Ba, 5.84 for W, −1.97 for O and −1.35 for F. A line's dipole needn't follow from the mean Born charges, since their principal values run from 4.20 to 8.40 for W, from −5.94 to −0.72 for O and from −2.10 to −0.69 for F."]}, "run_times": {"this_property": ["r²SCAN DFPT Γ-point phonons, permittivity and Born charges with their ground state (20 atoms, 32 k-points, further k-points of its own for the field's response): 57 s on 16 vCPUs (AMD EPYC)."]}}